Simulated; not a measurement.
{"formula": "CaS", "space_group": "Fm-3m", "property": "the optical frequencies, with the atoms that move in each", "method": {"name": "lattice dynamics at Γ, starting from the crystal as relaxed in B3LYP", "program": "our DFT code", "run_in": "B3LYP", "as_run": ["Our DFT code calculated the vibrations at Γ by perturbation theory in B3LYP, for the relaxed crystal."], "in_general": "The harmonic frequencies at the zone centre of the primitive cell are calculated in the ground state's own method and magnetic order, for a metal or an insulator. They leave out the longitudinal shift, anharmonicity and the rest of the zone, so they can't show that a crystal is stable. Against 15 or more crystals' measurements, r²SCAN's and HSE06's highest frequency was typically 2 or 3% off, more if soft. Our DFT code gives the force constants, or VASP the forces on displaced atoms, from which our own scripts take them. The scripts impose the crystal's symmetry and the acoustic sum rule, and find the modes."}, "notes": ["Our DFT code calculated the vibrations at Γ by perturbation theory in B3LYP, for the relaxed crystal."], "values": {"lowest_optical_vibration_at_Γ_in_cm⁻¹": 210, "highest_vibration_at_Γ_without_the_longitudinal_shift_in_cm⁻¹": 210}, "structure": {"cell": {"a": 5.756}, "sites": [["Ca", "4a", 0, 0, 0], ["S", "4b", 0.5, 0.5, 0.5]], "relaxed_in": "B3LYP", "starting_structure": "a measured one from the Crystallography Open Database"}, "notes_on_the_results": {"notes": ["Optical vibrations at Γ in cm⁻¹: 210 (×3). Its kinetic energy is 56% S and 44% Ca. In a polar crystal these are the transverse frequencies.", "Each element's frequency in cm⁻¹, if one of its atoms moved in every primitive cell, all in step, with the other atoms held, as a root mean square over sites and directions: Ca 140 and S 157. The root mean square of all the frequencies at Γ, with the three acoustic ones as zero, is 149 cm⁻¹."]}, "run_times": {"this_calculation": ["Our DFT code, B3LYP DFPT Γ-point phonons with their ground state (2 atoms, 6×6×6 k-mesh): 24 s on 16 vCPUs (AMD EPYC)."]}}